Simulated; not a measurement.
{"material": "P6₃/m Nb₃Te₄(11-20) on R-3m PtCoO₂(0001)", "family": "joints between two conductors", "design": {"substrate": "PtCoO2", "film": "Nb3Te4", "fit": 1}, "method": "One abrupt interface between two stoichiometric slabs in vacuum, at 0 K, with the film strained to the substrate. Each crystal was relaxed beforehand in r²SCAN+rVV10 in VASP. The learned potential PET-MAD ranked its faces and endings, and with D3 chose the arrangement, and but for a ferromagnet set the film's thinning and inner displacements and each slab's far face, which DFT holds as they are. r²SCAN+rVV10 in our DFT code (PAW, 480 eV, dipole correction) relaxed up to 6 Å on each side of the interface, and the same atoms of each slab alone, for up to three pairs of endings. The values are those of the pair with the highest work of separation less what its two cuts cost in the potential.", "check_against_measurements": {"summary": "The works were compared with published values for 30 pairs. The 6 pairs of solid elements, whose values rest on estimated surface energies, were 0.27 J/m² off (root mean square), but the 24 of a metal on a carbide, nitride or boride, mostly measured as liquid drops and then raised by 28% (the median by which the solid metals' calculated surface energies exceed their liquids' measured surface tensions), were 1.3 J/m² too high on average, and their differences hardly beat predicting none (1.15 against 1.26 J/m²). The work functions of 41 faces, nearly all of elements, were 0.31 eV off, and 0.11 eV too low on average. Works between other compounds, and the distance, are unchecked. About a fifth of the library was added after this comparison: most of its magnets, ordered alloys and semimetals, every crystal of over 24 atoms, and those with Pr, Nd or a noble gas.", "properties": {"work of separation": {"bar": "missed, with an error in a change of 1.18 J/m², against a bar of 0.45 and 1.44 for predicting no change", "least_change_taken_as_resolved": "1.45 J/m²"}, "contact potential": {"bar": "missed, with an error in a change of 0.41 eV, against a bar of 0.30 and 0.82 for predicting no change", "least_change_taken_as_resolved": "0.45 eV"}}}, "known_limit": "Where a line on other endings gives only their values, their warnings weren't printed. Such an ending may have a field, charge in its bands, next to no gap or rearranged atoms, as about half of those in a test of junctions did.", "warnings": ["Nothing tests whether the two crystals would react, or whether this interface could be grown. Other faces, endings or oxygen contents can give very different values."], "caution": "Some of these results are doubtful; see the notes after them.", "substrate": {"formula": "PtCoO2", "space_group": "R-3m", "lattice_lengths_A": [2.815, 2.815, 17.819], "face": "(0001)", "cells_in_the_ending": 1, "outer_planes_before_relaxing": "Pt, O at 2.0 Å, Co at 3.0 Å", "bare_work_function_eV": 5.23}, "film": {"formula": "Nb3Te4", "space_group": "P6_3/m", "lattice_lengths_A": [10.752, 10.752, 3.648], "face": "(11-20)", "cells_in_the_ending": 1, "outer_planes_before_relaxing": "Te, Nb at 0.7 Å, Te at 1.1 Å, Nb at 1.5 Å", "bare_work_function_eV": 4.64}, "fit": "2 cells of Nb₃Te₄(11-20) on 20 of PtCoO₂(0001), with [0001] along [41-50], in 137.3 Å² and 244 atoms; the film is strained by +3.8% and −2.7% in the plane and −0.6% along its normal", "values": {"work_of_separation_J_per_m2": 3.14, "shortest_distance_across_A": 2.41, "contact_potential_eV": -0.59}, "standard_errors": {}, "definitions": {"work_of_separation_J_per_m2": "The energy to part the interface into two relaxed slabs, with the film still strained.", "shortest_distance_across_A": "The shortest distance between an atom of the substrate and one of the film.", "contact_potential_eV": "The film's work function less the substrate's, on the bare faces that join."}, "search": ["the learned potential PET-MAD, with D3's dispersion, relaxed 32 placings of 2 pairs of endings, and has a work of separation of 2.95 J/m² for this one", "PtCoO₂ ends, before relaxing and in one cell of its face, in Pt, O at 2.0 Å, Co at 3.0 Å", "Nb₃Te₄ ends, before relaxing and in one cell of its face, in Te, Nb at 0.7 Å, Te at 1.1 Å, Nb at 1.5 Å"], "other_endings": ["in the same DFT with PtCoO₂ ending in O, Co at 1.0 Å, O at 1.9 Å, which ranks 1.32 J/m² behind: contact potential −3.25 eV and work of separation 1.79 J/m²"], "bonding": "shortest distance across 2.41 Å (Nb–Pt, the film's atom first); contacts within 1.17 times their covalent radii and 0.7 Å of both atoms' shortest: Nb–Pt 11.7 per nm² at 2.41–3.15 Å, Te–Pt 10.9 per nm² at 2.53–3.20 Å", "structure": {"cell_A": [[-1.408, 7.315, 0.0], [-18.3, -2.438, 0.0], [0.0, 0.0, 40.32]], "symbols": "O Co O Pt O Co O Pt O Co O Pt O Co O Pt O Co O Pt O Co O Pt O Co O Pt O Co O Pt O Co O Pt O Co O Pt O Co O Pt O Co O Pt O Co O Pt O Co O Pt O Co O Pt O Co O Pt O Co O Pt O Co O Pt O Co O Pt O Co O Pt O Co O Pt O Co O Pt O Co O Pt O Co O Pt O Co O Pt O Co O Pt O Co O Pt O Co O Pt O Co O Pt O Co O Pt O Co O Pt O Co O Pt O Co O Pt O Co O Pt O Co O Pt O Co O Pt O Co O Pt O Co O Pt O Co O Pt O Co O Pt Te Nb Te Nb Te Te Nb Nb Te Te Nb Te Nb Te Te Nb Te Nb Te Te Nb Nb Te Te Nb Te Nb Te Te Nb Te Nb Te Te Nb Nb Te Te Nb Te Nb Te Te Nb Te Nb Te Te Nb Nb Te Te Nb Te Nb Te Te Nb Te Nb Te Te Nb Nb Te Te Nb Te Nb Te Te Nb Te Nb Te Te Nb Nb Te Te Nb Te Nb Te", "substrate_atoms": 160, "positions_from_the_learned_potential_A": [[-15.48, 0.81, 6.62], [-16.89, 1.62, 7.49], [-18.3, 2.44, 8.48], [-18.3, 2.44, 10.45], [-18.31, 2.44, 12.46], [-15.51, 0.81, 13.42], [-16.91, 1.62, 14.38], [-17.0, 1.66, 16.62], [-16.89, 3.25, 6.62], [-18.3, 4.06, 7.49], [-19.71, 4.87, 8.48], [-1.41, 7.31, 10.45], [-0.0, 0.0, 12.46], [-16.91, 3.25, 13.42], [-18.31, 4.07, 14.38], [-18.37, 4.08, 16.85], [-12.67, 0.81, 6.62], [-14.08, 1.62, 7.49], [-15.48, 2.44, 8.48], [-15.48, 2.44, 10.45], [-15.5, 2.44, 12.45], [-12.68, 0.82, 13.39], [-14.09, 1.63, 14.32], [-14.19, 1.61, 16.43], [-14.07, 3.25, 6.62], [-15.48, 4.06, 7.49], [-16.89, 4.87, 8.48], [-16.89, 4.88, 10.45], [-16.91, 4.88, 12.46], [-14.09, 3.26, 13.39], [-15.51, 4.07, 14.36], [-15.51, 4.01, 16.49], [-14.07, -1.63, 6.62], [-15.48, -0.81, 7.49], [-16.89, -0.0, 8.48], [-16.89, -0.0, 10.45], [-16.9, -0.0, 12.46], [-14.1, -1.62, 13.41], [-15.51, -0.82, 14.41], [-15.49, -0.88, 16.53], [-9.85, 0.81, 6.62], [-11.26, 1.62, 7.49], [-12.67, 2.44, 8.48], [-12.67, 2.44, 10.45], [-12.68, 2.45, 12.44], [-9.84, 0.81, 13.41], [-11.27, 1.62, 14.34], [-11.33, 1.61, 16.51], [-11.26, 3.25, 6.62], [-12.67, 4.06, 7.49], [-14.08, 4.87, 8.48], [-14.08, 4.88, 10.45], [-14.09, 4.89, 12.44], [-11.25, 3.25, 13.39], [-12.67, 4.07, 14.32], [-12.71, 4.1, 16.41], [-12.67, 5.69, 6.62], [-12.67, -0.81, 7.49], [-14.08, -0.0, 8.48], [-14.08, -0.0, 10.45], [-14.09, 0.0, 12.45], [-12.67, 5.69, 13.39], [-12.67, -0.81, 14.32], [-12.73, -0.8, 16.42], [-7.04, 0.81, 6.62], [-8.44, 1.62, 7.49], [-9.85, 2.44, 8.48], [-9.85, 2.44, 10.45], [-9.84, 2.44, 12.45], [-7.02, 0.8, 13.42], [-8.42, 1.61, 14.33], [-8.34, 1.59, 16.46], [-8.44, 3.25, 6.62], [-9.85, 4.06, 7.49], [-11.26, 4.87, 8.48], [-11.26, 4.88, 10.45], [-11.25, 4.88, 12.45], [-8.43, 3.25, 13.42], [-9.84, 4.05, 14.34], [-9.81, 3.9, 16.48], [-9.85, 5.69, 6.62], [-9.85, -0.81, 7.49], [-11.26, -0.0, 8.48], [-11.26, -0.0, 10.45], [-11.25, 0.01, 12.45], [-9.83, 5.68, 13.42], [-9.84, -0.82, 14.38], [-9.84, -0.84, 16.45], [-4.22, 0.81, 6.62], [-5.63, 1.62, 7.49], [-7.04, 2.44, 8.48], [-7.04, 2.44, 10.45], [-7.02, 2.43, 12.46], [-4.23, 0.81, 13.42], [-5.62, 1.63, 14.37], [-5.61, 1.62, 16.52], [-5.63, 3.25, 6.62], [-7.04, 4.06, 7.49], [-8.44, 4.87, 8.48], [-8.45, 4.88, 10.45], [-8.43, 4.88, 12.47], [-5.63, 3.25, 13.44], [-7.02, 4.07, 14.44], [-6.97, 4.06, 16.6], [-7.04, 5.69, 6.62], [-7.04, -0.81, 7.49], [-8.44, -0.0, 8.48], [-8.45, -0.0, 10.45], [-8.43, -0.01, 12.46], [-7.03, 5.68, 13.45], [-7.03, -0.83, 14.43], [-7.03, -0.81, 16.65], [-1.41, 0.81, 6.62], [-2.81, 1.62, 7.49], [-4.22, 2.44, 8.48], [-4.22, 2.44, 10.45], [-4.23, 2.44, 12.45], [-1.4, 0.83, 13.41], [-2.82, 1.67, 14.33], [-2.81, 1.64, 16.37], [-2.81, 3.25, 6.62], [-4.22, 4.06, 7.49], [-5.63, 4.87, 8.48], [-5.63, 4.88, 10.45], [-5.63, 4.88, 12.47], [-2.82, 3.28, 13.41], [-4.24, 4.07, 14.4], [-4.15, 4.08, 16.51], [-4.22, 5.69, 6.62], [-5.63, 6.5, 7.49], [-5.63, -0.0, 8.48], [-5.63, -0.0, 10.45], [-5.62, -0.02, 12.46], [-4.23, 5.7, 13.43], [-5.64, 6.5, 14.39], [-5.59, 6.55, 16.55], [-16.89, -1.63, 6.62], [-18.3, -0.81, 7.49], [-1.41, 2.44, 8.48], [-1.41, 2.44, 10.45], [-1.42, 2.45, 12.45], [-16.91, -1.63, 13.43], [-18.31, -0.8, 14.36], [-18.25, -0.78, 16.68], [-18.3, 0.81, 6.62], [-1.41, 4.06, 7.49], [-2.81, 4.87, 8.48], [-2.82, 4.88, 10.45], [-2.82, 4.89, 12.46], [-18.31, 0.81, 13.42], [-1.41, 4.07, 14.39], [-1.4, 4.12, 16.55], [-1.41, 5.69, 6.62], [-2.81, 6.5, 7.49], [-2.81, -0.0, 8.48], [-2.82, -0.0, 10.45], [-2.82, -0.0, 12.46], [-1.4, 5.7, 13.42], [-2.8, 6.51, 14.37], [-2.8, 6.63, 16.46], [-8.94, 5.35, 33.7], [-6.9, 3.82, 32.46], [-18.55, 3.93, 32.27], [-9.84, 3.34, 31.72], [-5.23, 6.03, 32.27], [-12.24, 4.8, 31.43], [-2.64, 6.05, 31.01], [-18.55, 2.04, 30.22], [-7.77, 3.71, 29.9], [-15.23, 2.49, 30.18], [-10.22, 5.15, 29.51], [-2.78, 4.14, 29.05], [-14.09, 4.59, 28.74], [-18.13, 4.04, 28.1], [-11.6, 3.06, 28.09], [-15.62, 2.52, 27.4], [-8.92, 5.26, 26.93], [-1.04, 4.43, 26.54], [-14.49, 4.61, 25.97], [-3.35, 5.91, 25.93], [-11.48, 4.93, 25.88], [-9.05, 3.35, 24.9], [-17.18, 2.38, 24.84], [-6.05, 3.67, 24.81], [-19.49, 3.86, 24.24], [-11.62, 3.03, 23.85], [-4.92, 5.77, 23.37], [-8.95, 5.19, 22.67], [-2.46, 4.25, 22.61], [-6.49, 3.62, 22.07], [-18.3, 3.99, 21.13], [-10.48, 3.42, 21.15], [-5.57, 5.84, 20.74], [-13.13, 4.69, 21.3], [-2.69, 6.3, 20.52], [-18.4, 2.17, 18.86], [-7.53, 3.69, 19.17], [-15.55, 2.49, 18.77], [-9.85, 4.95, 18.73], [-2.88, 4.16, 18.75], [-14.23, 4.99, 18.57], [-12.05, 3.19, 18.7], [-8.24, 1.7, 33.7], [-6.2, 0.17, 32.46], [-17.84, 0.28, 32.27], [-9.14, -0.31, 31.72], [-4.52, 2.37, 32.27], [-11.54, 1.14, 31.43], [-1.93, 2.39, 31.01], [-17.85, -1.62, 30.22], [-7.06, 0.05, 29.9], [-14.52, -1.16, 30.18], [-9.51, 1.49, 29.51], [-2.08, 0.48, 29.05], [-13.38, 0.93, 28.74], [-17.42, 0.38, 28.1], [-10.89, -0.6, 28.09], [-14.92, -1.14, 27.4], [-8.22, 1.6, 26.93], [-0.34, 0.77, 26.54], [-13.79, 0.96, 25.97], [-2.65, 2.25, 25.93], [-10.78, 1.27, 25.88], [-8.35, -0.3, 24.9], [-16.48, -1.28, 24.84], [-5.34, 0.01, 24.81], [-18.78, 0.2, 24.24], [-10.91, -0.63, 23.85], [-4.22, 2.12, 23.37], [-8.43, 1.63, 22.6], [-1.76, 0.59, 22.77], [-5.97, 0.15, 22.09], [-17.6, 0.42, 21.05], [-9.54, -0.63, 21.27], [-4.74, 2.09, 20.65], [-12.12, 1.0, 21.24], [-1.89, 2.22, 20.49], [-17.94, -1.61, 19.03], [-7.32, 0.09, 19.31], [-15.18, -1.11, 19.08], [-9.51, 1.87, 18.58], [-2.57, 0.39, 18.52], [-13.19, 0.66, 18.58], [-10.7, -0.62, 18.81]], "relaxed_positions_A": [[-15.48, 0.81, 6.62], [-16.89, 1.62, 7.49], [-18.3, 2.44, 8.48], [-18.3, 2.44, 10.45], [-18.3, 2.44, 12.46], [-15.5, 0.81, 13.41], [-16.9, 1.62, 14.39], [-17.0, 1.64, 16.6], [-16.89, 3.25, 6.62], [-18.3, 4.06, 7.49], [-19.71, 4.87, 8.48], [-1.41, 7.31, 10.45], [-0.0, -0.0, 12.46], [-16.91, 3.25, 13.43], [-18.3, 4.07, 14.41], [-18.37, 4.05, 16.74], [-12.67, 0.81, 6.62], [-14.08, 1.62, 7.49], [-15.48, 2.44, 8.48], [-15.48, 2.44, 10.45], [-15.5, 2.44, 12.45], [-12.68, 0.81, 13.4], [-14.09, 1.62, 14.33], [-14.16, 1.6, 16.44], [-14.07, 3.25, 6.62], [-15.48, 4.06, 7.49], [-16.89, 4.87, 8.48], [-16.89, 4.88, 10.45], [-16.9, 4.88, 12.46], [-14.09, 3.25, 13.39], [-15.5, 4.07, 14.36], [-15.51, 3.98, 16.47], [-14.07, -1.63, 6.62], [-15.48, -0.81, 7.49], [-16.89, -0.0, 8.48], [-16.89, -0.0, 10.45], [-16.9, -0.01, 12.45], [-14.09, -1.62, 13.41], [-15.5, -0.82, 14.39], [-15.47, -0.87, 16.49], [-9.85, 0.81, 6.62], [-11.26, 1.62, 7.49], [-12.67, 2.44, 8.48], [-12.67, 2.44, 10.45], [-12.67, 2.44, 12.44], [-9.84, 0.81, 13.42], [-11.26, 1.62, 14.37], [-11.26, 1.61, 16.51], [-11.26, 3.25, 6.62], [-12.67, 4.06, 7.49], [-14.08, 4.87, 8.48], [-14.08, 4.88, 10.45], [-14.08, 4.88, 12.44], [-11.25, 3.25, 13.41], [-12.67, 4.06, 14.32], [-12.73, 4.06, 16.4], [-12.67, 5.69, 6.62], [-12.67, -0.81, 7.49], [-14.08, -0.0, 8.48], [-14.08, -0.0, 10.45], [-14.09, -0.0, 12.45], [-12.66, 5.69, 13.4], [-12.67, -0.82, 14.33], [-12.74, -0.83, 16.42], [-7.04, 0.81, 6.62], [-8.44, 1.62, 7.49], [-9.85, 2.44, 8.48], [-9.85, 2.44, 10.45], [-9.84, 2.43, 12.45], [-7.03, 0.8, 13.44], [-8.43, 1.61, 14.35], [-8.36, 1.64, 16.48], [-8.44, 3.25, 6.62], [-9.85, 4.06, 7.49], [-11.26, 4.87, 8.48], [-11.26, 4.88, 10.45], [-11.24, 4.88, 12.45], [-8.43, 3.25, 13.43], [-9.85, 4.04, 14.38], [-9.86, 3.98, 16.54], [-9.85, 5.69, 6.62], [-9.85, -0.81, 7.49], [-11.26, -0.0, 8.48], [-11.26, -0.0, 10.45], [-11.25, 0.0, 12.45], [-9.84, 5.68, 13.44], [-9.84, -0.83, 14.39], [-9.86, -0.85, 16.47], [-4.22, 0.81, 6.62], [-5.63, 1.62, 7.49], [-7.04, 2.44, 8.48], [-7.04, 2.44, 10.45], [-7.03, 2.43, 12.46], [-4.23, 0.81, 13.43], [-5.63, 1.62, 14.39], [-5.63, 1.59, 16.53], [-5.63, 3.25, 6.62], [-7.04, 4.06, 7.49], [-8.44, 4.87, 8.48], [-8.45, 4.88, 10.45], [-8.43, 4.88, 12.47], [-5.63, 3.25, 13.44], [-7.02, 4.06, 14.44], [-6.96, 4.06, 16.54], [-7.04, 5.69, 6.62], [-7.04, -0.81, 7.49], [-8.44, -0.0, 8.48], [-8.45, -0.0, 10.45], [-8.43, -0.02, 12.46], [-7.04, 5.68, 13.46], [-7.03, -0.82, 14.46], [-7.05, -0.82, 16.63], [-1.41, 0.81, 6.62], [-2.81, 1.62, 7.49], [-4.22, 2.44, 8.48], [-4.22, 2.44, 10.45], [-4.23, 2.44, 12.46], [-1.4, 0.82, 13.42], [-2.82, 1.66, 14.35], [-2.8, 1.64, 16.39], [-2.81, 3.25, 6.62], [-4.22, 4.06, 7.49], [-5.63, 4.87, 8.48], [-5.63, 4.88, 10.45], [-5.64, 4.88, 12.47], [-2.82, 3.27, 13.42], [-4.24, 4.06, 14.41], [-4.12, 4.06, 16.5], [-4.22, 5.69, 6.62], [-5.63, 6.5, 7.49], [-5.63, -0.0, 8.48], [-5.63, -0.0, 10.45], [-5.63, -0.01, 12.47], [-4.23, 5.69, 13.44], [-5.64, 6.49, 14.42], [-5.55, 6.55, 16.51], [-16.89, -1.63, 6.62], [-18.3, -0.81, 7.49], [-1.41, 2.44, 8.48], [-1.41, 2.44, 10.45], [-1.41, 2.44, 12.45], [-16.91, -1.63, 13.43], [-18.3, -0.8, 14.37], [-18.24, -0.75, 16.67], [-18.3, 0.81, 6.62], [-1.41, 4.06, 7.49], [-2.81, 4.87, 8.48], [-2.82, 4.88, 10.45], [-2.82, 4.89, 12.46], [-18.3, 0.81, 13.42], [-1.4, 4.06, 14.39], [-1.4, 4.1, 16.52], [-1.41, 5.69, 6.62], [-2.81, 6.5, 7.49], [-2.81, -0.0, 8.48], [-2.82, -0.0, 10.45], [-2.82, -0.0, 12.46], [-1.4, 5.69, 13.43], [-2.79, 6.5, 14.38], [-2.76, 6.64, 16.46], [-9.03, 5.25, 33.81], [-6.99, 3.72, 32.57], [-18.63, 3.83, 32.37], [-9.93, 3.24, 31.82], [-5.31, 5.93, 32.37], [-12.33, 4.7, 31.53], [-2.73, 5.95, 31.12], [-18.64, 1.94, 30.32], [-7.85, 3.61, 30.01], [-15.31, 2.39, 30.28], [-10.31, 5.05, 29.61], [-2.87, 4.04, 29.15], [-14.17, 4.49, 28.85], [-18.22, 3.94, 28.2], [-11.68, 2.96, 28.19], [-15.71, 2.42, 27.51], [-9.01, 5.16, 27.03], [-1.13, 4.33, 26.64], [-14.58, 4.51, 26.08], [-3.44, 5.81, 26.04], [-11.57, 4.83, 25.98], [-9.14, 3.25, 25.01], [-17.27, 2.28, 24.95], [-6.13, 3.57, 24.91], [-19.58, 3.75, 24.35], [-11.7, 2.93, 23.95], [-5.01, 5.67, 23.48], [-9.06, 5.07, 22.69], [-2.5, 4.13, 22.68], [-6.49, 3.55, 22.15], [-18.3, 3.91, 21.13], [-10.66, 3.24, 21.22], [-5.51, 5.73, 20.82], [-13.22, 4.61, 21.37], [-2.69, 6.22, 20.54], [-18.4, 2.09, 18.91], [-7.35, 3.62, 19.05], [-15.63, 2.5, 18.79], [-9.78, 4.78, 18.93], [-2.88, 4.07, 18.76], [-14.21, 4.94, 18.61], [-12.07, 3.13, 18.71], [-8.32, 1.59, 33.81], [-6.29, 0.06, 32.57], [-17.93, 0.17, 32.37], [-9.22, -0.41, 31.82], [-4.61, 2.27, 32.37], [-11.62, 1.04, 31.53], [-2.02, 2.29, 31.12], [-17.94, -1.72, 30.32], [-7.15, -0.05, 30.01], [-14.61, -1.27, 30.28], [-9.6, 1.39, 29.61], [-2.17, 0.38, 29.15], [-13.47, 0.83, 28.85], [-17.51, 0.28, 28.2], [-10.98, -0.7, 28.19], [-15.01, -1.24, 27.51], [-8.3, 1.5, 27.03], [-0.43, 0.67, 26.64], [-13.88, 0.86, 26.08], [-2.74, 2.15, 26.04], [-10.87, 1.17, 25.98], [-8.44, -0.4, 25.01], [-16.56, -1.38, 24.95], [-5.43, -0.09, 24.91], [-18.87, 0.1, 24.35], [-11.0, -0.73, 23.95], [-4.31, 2.02, 23.48], [-8.45, 1.52, 22.64], [-1.83, 0.5, 22.83], [-5.92, -0.03, 22.18], [-17.62, 0.3, 20.97], [-9.7, -0.7, 21.4], [-4.74, 1.97, 20.76], [-12.3, 0.87, 21.31], [-1.89, 2.07, 20.48], [-17.95, -1.79, 18.96], [-7.23, 0.0, 19.21], [-15.23, -1.2, 19.02], [-9.41, 1.83, 18.63], [-2.65, 0.22, 18.49], [-13.22, 0.58, 18.58], [-10.67, -0.68, 18.87]], "largest_force_eV_per_A": 0.074}, "notes_on_the_results": {"warnings": ["The interface has rearranged, moving an atom of Te in Nb₃Te₄ by 1.4 Å. The work includes that, and another search could end elsewhere."]}, "run_times": ["structure search with the learned potential PET-MAD and D3 (244 atoms): 603 s on 16 vCPUs (AMD EPYC).", "r²SCAN+rVV10 relaxation of a slab in our DFT code, 5 runs (84 to 244 atoms): 257 to 2,966 s each on 16 vCPUs (AMD EPYC, Intel Xeon).", "r²SCAN+rVV10 single point of a slab in our DFT code, 2 runs (244 atoms): 344 to 446 s each on 60 vCPUs (AMD EPYC).", "r²SCAN+rVV10 single point of a slab in our DFT code, 3 runs (84 to 160 atoms): 84 to 302 s each on 16 vCPUs (AMD EPYC)."]}